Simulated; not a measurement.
{"formula": "SrMg5Ag2", "space_group": "Immm", "property": "relaxed structure and formation energy", "method": {"name": "r²SCAN", "program": "dft", "known_error": "On alloys and other crystals with few anions or none in our tests, it missed measured formation enthalpies by 0.05 eV per atom and volumes by 1.5% on average. Its competing phases and elements may have used any of our builds. Put on one zero, their energies agreed within 0.13 meV per atom in nine of ten, but about one magnetic run in fifty ended in another state."}, "notes": ["A learned potential took the relaxation's first steps, and DFT finished it. No distortion of lower symmetry was looked for, except any that an order of spins or orbitals brings, so the crystal may be unstable against one.", "The hull is built from a list of measured and predicted phases of these elements, in the same method. Most of those were relaxed by a learned potential and then loosely by DFT, which in a few left the potential's cell as it was.", "In our tests the cohesive energies of 22 transition metals missed by 0.4 eV per atom on average, and a compound carries its elements' errors in proportion.", "The states at the Fermi level are averaged over about 0.1 eV.", "A label such as Mg1 counts that element's sites, in the structure's order.", "The formation energy is relative to fcc Sr (ferromagnetic in r²SCAN, unlike the real metal; the moments lower that metal by about 8 meV per Sr atom), hcp Mg and fcc Ag.", "Our list of phases has no other structure of this formula, so none was compared."], "values": {"formation_energy_eV_per_atom": -0.151, "energy_above_hull_meV_per_atom": 26, "cohesive_energy_eV_per_atom": 2.16, "band_gap_eV": 0.0, "states_at_fermi_level_per_eV_per_atom": 0.5, "unenhanced_sommerfeld_coefficient_mJ_per_K2_per_mol_of_atoms": 1.17, "density_g_per_cm3": 3.6, "volume_Å3_per_atom": 24.47, "magnetic_order": "none", "dimensions_of_bonding": 3, "is_polar": false, "nearest_neighbours_Å": {"Mg–Ag": 2.72, "Sr–Ag": 3.39}, "neighbours": {"Sr": "4 Ag at 3.39 Å and 8 Mg at 3.82 Å", "Mg1": "2 Ag at 2.72 Å (180° apart) and 8 Mg at 3.17 Å", "Mg2": "3 Ag (1 at 2.80 and 2 at 2.89 Å), 6 Mg at 3.12 to 3.34 Å and 2 Sr at 3.82 Å", "Ag": "7 Mg (1 at 2.72, 2 at 2.80 and 4 at 2.89 Å) and 2 Sr at 3.39 Å"}, "lowest_mixture_of_other_formulas": [{"formula": "SrMg4Ag2", "space_group": "P4_2/mnm", "share_of_atoms": 0.7, "formation_energy_eV_per_atom": -0.2, "structure_is_from": "Alexandria"}, {"formula": "SrMg9Ag2", "space_group": "I4_1/amd", "share_of_atoms": 0.3, "formation_energy_eV_per_atom": -0.124, "structure_is_from": "Alexandria"}], "energy_above_that_mixture_meV_per_atom": 26}, "structure": {"cell": {"a": 4.381, "b": 8.423, "c": 10.61}, "sites": [["Sr", "2a", 0, 0, 0], ["Mg", "2d", 0.5, 0, 0.5], ["Mg", "8l", 0, 0.1854, 0.3426], ["Ag", "4j", 0.5, 0, 0.2437]], "relaxed_in": "r²SCAN", "before_relaxation": {"source": "a calculated one from the Alexandria database", "space_group": "Immm", "cell": {"a": 4.512, "b": 8.388, "c": 10.501}, "sites": [["Sr", "2a", 0, 0, 0], ["Mg", "2d", 0.5, 0, 0.5], ["Mg", "8l", 0, 0.1838, 0.3429], ["Ag", "4j", 0.5, 0, 0.2416]]}}, "notes_on_the_results": {"notes": ["The relaxed crystal is itself among the listed phases, one from Alexandria.", "No moments survive from a start with parallel spins."]}, "run_times": {"relaxation_and_ground_state": ["The learned potential PET-MAD, first guess at the structure, which DFT may not use (8 atoms): 19 s on 4 vCPUs (AMD EPYC).", "r²SCAN single point, 4 runs (8 atoms): from 8 s (72 k-points, spin-polarised) to 24 s (540 k-points) on 4 vCPUs (AMD EPYC), summing to 56 s.", "r²SCAN relaxation (8 atoms, 288 k-points, 5 steps): 7 s on 16 vCPUs (AMD EPYC).", "r²SCAN single point with band energies (8 atoms, 288 k-points, bands at 192 k-points): 12 s on 16 vCPUs (AMD EPYC).", "Together these used 10 vCPU-minutes."]}}